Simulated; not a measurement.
{"formula": "FeCoNi", "space_group": "I4mm", "property": "magnetic moments under pressure", "method": {"name": "r²SCAN, from cells of slightly less and more volume with the shape and atoms relaxed, at 0 K", "program": "dft", "known_error": "In our tests of r²SCAN on three strongly magnetic metals, the net moment's fall with pressure was within 12% of the measured one in two of them, but three times too small in YFe₂, and in 29 crystals whose d ln m/d ln V was 1 or more, another meta-GGA found no magnetic order in half, and typically differed by a factor of two in the rest."}, "notes": ["The remaining notes are on the crystal's structure and ground state.", "r²SCAN puts the magnetic metals Cr, Fe and Co too low in energy beside many of their compounds, so one that has been made can seem unstable, most of all where that element is among its competing phases.", "r²SCAN can give a metal moments that are too large, or that the real one lacks, and can choose the wrong order."], "caution": "Some of these results are doubtful; see the notes after them.", "structure": {"cell": {"a": 2.462, "c": 10.981}, "sites": [["Fe", "2a", 0, 0, 0], ["Co", "2a", 0, 0, 0.3255], ["Ni", "2a", 0, 0, 0.6671]], "relaxed_in": "r²SCAN", "starting_structure": "a calculated one from the Alexandria database"}, "values": {"log_moment_slope_with_log_volume": 0.51, "hydrostatic_bulk_modulus_GPa": 201}, "measured": ["Measured on FeCoNi (alloy, Fm-3m): bulk modulus 177 GPa (from single-crystal sound velocities)."], "ground_state": {"method": "r²SCAN", "program": "dft", "energy_above_hull_meV_per_atom": 120, "magnetic_order": "ferromagnetic"}, "notes_on_the_results": {"notes": ["With 2% less and more volume (steps of 0.02 in ln V), and the shape and atoms relaxed, in the same magnetic order, the pressure changes by +4.19 and −3.84 GPa, which is a bulk modulus of 201 GPa. Each 1% of volume changes a by 0.31% and c by 0.39%.", "The integral of the spin density's size, which is 2.07 μB per atom, changes by −1.06% when squeezed and by +0.98% when stretched, so d ln m/d ln V is 0.51. The net moment changes by −0.048 and +0.042 μB per formula unit.", "In this method a strain lowers the structure's energy, so it is mechanically unstable, and these results are for it with its symmetry kept."]}, "run_times": {"this_property": ["r²SCAN relaxation in a fixed cell, 7 runs (3 atoms, 6,561 k-points, spin-polarised): from 16 s (1 step) to 38 s (3 steps) on 16 vCPUs (Intel Xeon), summing to 2.9 min."]}}